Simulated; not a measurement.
{"formula": "Ba8PtAu4", "space_group": "R-3m", "property": "Mössbauer parameters", "of": {"nucleus": "197Au"}, "method": {"name": "r²SCAN", "program": "dft", "known_error": "Those of linear gold(I) were 11 to 38% too small, and those of square-planar gold(III) up to 1.9 mm/s off, most of all where the measured one is near zero."}, "notes": ["Spin–orbit coupling is left out, which can move the gradients at and beside Pt and Au. In our tests it moved some heavy elements' by next to nothing, and Bi's in Bi₂Se₃ by over half.", "The line was fitted to shifts from −1.47 to +2.45 mm/s, so one outside that range may be further off."], "caution": "Some of these results are doubtful; see the notes after them.", "structure": {"cell": {"a": 9.374, "c": 22.762}, "sites": [["Ba", "6c", 0, 0, 0.2438], ["Ba", "18h", 0.1589, 0.8411, 0.0828], ["Pt", "3a", 0, 0, 0], ["Au", "3b", 0, 0, 0.5], ["Au", "9d", 0.5, 0, 0.5]], "relaxed_in": "r²SCAN", "starting_structure": "a calculated one from the Alexandria database"}, "values": {"sites": {"Au1": {"isomer_shift_mm_per_s": null, "quadrupole_splitting_mm_per_s": 0.27, "Vzz_1e21_V_per_m2": 2.52, "asymmetry": 0, "Vzz_axis": "along c"}, "Au2": {"isomer_shift_mm_per_s": null, "quadrupole_splitting_mm_per_s": 0.68, "Vzz_1e21_V_per_m2": 5.97, "asymmetry": 0.7, "Vzz_axis": "at 29° to its shortest bond (to Ba)"}}}, "ground_state": {"method": "r²SCAN", "program": "dft", "energy_above_hull_meV_per_atom": 22, "magnetic_order": "none"}, "notes_on_the_results": {"notes": ["The parameters are for atoms at rest. Velocities are for the γ ray of 77.3 keV. The splitting has the sign of eQVzz, for the ground level's tabulated quadrupole moment Q of +547 mb (Stone, IAEA, INDC(NDS)-0833, 2021). A site's number counts its element's sites in the structure's order.", "At Au1 the isomer shift comes out as +8.33 mm/s.", "At Au1, a coarser mesh of k-points changes the quadrupole splitting by 0.04 mm/s.", "At Au2 the isomer shift comes out as +8.89 mm/s.", "By Löwdin's projections in the DFT code, Au1's d orbitals hold 9.76 electrons, and dxy + dx²−y² − (dxz + dyz)/2 − dz² is 0.00, with z along the axis of Vzz; Au2's d orbitals hold 9.69 electrons, and dxy + dx²−y² − (dxz + dyz)/2 − dz² is +0.01, with z along the axis of Vzz. These counts move charge from anions to cations, so they compare only between sites with like neighbours, and to about 0.03 electron. A positive imbalance makes Vzz more positive, but uneven p orbitals, which aren't counted, often outweigh it.", "The isomer shift is against a source in Pt, from the density at the nucleus by a straight line that is fitted to the measured shifts of 12 sites. It misses those by nearly a fifth of their range, so the shift isn't given as a value."]}, "run_times": {"this_property": ["r²SCAN single point with electric field gradients (13 atoms, 7×7×7 k-mesh): 2.2 min on 4 vCPUs (Intel Xeon).", "r²SCAN single point with electric field gradients on a coarser k-mesh as a check (13 atoms, 196 k-points): 2.1 min on 4 vCPUs (Intel Xeon).", "r²SCAN single point (13 atoms, 196 k-points): 14 s on 16 vCPUs (AMD EPYC).", "Together these used 21 vCPU-minutes."]}}